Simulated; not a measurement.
{"formula": "Na3LiCuTeO6", "space_group": "C2", "property": "relaxed structure and formation energy", "method": {"name": "r²SCAN", "program": "dft", "known_error": "On oxides and halides in our tests, it missed measured formation enthalpies by 0.07 eV per atom and volumes by 1% on average. Its competing phases and elements may have used any of our builds. Put on one zero, their energies agreed within 0.13 meV per atom in nine of ten, but about one magnetic run in fifty ended in another state."}, "notes": ["A learned potential took the relaxation's first steps, and DFT finished it. No distortion of lower symmetry was looked for, except any that an order of spins or orbitals brings, so the crystal may be unstable against one.", "The values with spin–orbit coupling rest on a further run, with no atom moved and the spins started along c. All the others leave it out.", "The hull is built from a list of measured and predicted phases of these elements, in the same method. Most of those were relaxed by a learned potential and then loosely by DFT, which in a few left the potential's cell as it was.", "In our tests the cohesive energies of 22 transition metals missed by 0.4 eV per atom on average, and a compound carries its elements' errors in proportion.", "A label such as Na1 counts that element's sites, in the structure's order.", "Our list of phases has no other structure of this formula, so none was compared.", "r²SCAN can choose the wrong magnetic order, or give one to a crystal that really has none."], "caution": "Some of these results are doubtful; see the notes after them.", "values": {"formation_energy_eV_per_atom": -1.585, "energy_above_hull_meV_per_atom": 16, "cohesive_energy_eV_per_atom": 3.92, "band_gap_eV": 1.25, "gap_is_direct": false, "least_direct_gap_eV": 1.32, "density_g_per_cm3": 4.59, "volume_Å3_per_atom": 10.94, "magnetic_order": "ferromagnetic", "kind_of_order_is_decided_in_this_method": false, "net_moment_μB_per_formula_unit": 1.0, "formation_energy_with_spin_orbit_eV_per_atom": -1.579, "band_gap_with_spin_orbit_eV": 1.25, "dimensions_of_bonding": 3, "is_polar": true, "nearest_neighbours_Å": {"Te–O": 1.91, "Cu–O": 2.02, "Li–O": 2.08, "Na–O": 2.27}, "neighbours": {"Na1": "6 O (2 at 2.27, 2 at 2.31 and 2 at 2.71 Å) [NaO₆ octahedron, uneven bonds, angles 75 to 106°]", "Na2": "6 O (2 at 2.29, 2 at 2.36 and 2 at 2.37 Å) [NaO₆ octahedron, angles 73 to 103°]", "Na3": "6 O (2 at 2.33, 2 at 2.35 and 2 at 2.43 Å) [NaO₆ octahedron, angles 73 to 103°]", "Li": "6 O (2 at 2.08, 2 at 2.13 and 2 at 2.37 Å) [LiO₆ octahedron, uneven bonds, angles 76 to 103°]", "Cu": "6 O (4 at 2.02 and 2 at 2.41 Å) [CuO₆ octahedron, uneven bonds, angles 75 to 100°]", "Te": "6 O (2 at 1.91, 2 at 1.96 and 2 at 1.97 Å) [TeO₆ octahedron, angles 83 to 92°]", "O1": "1 Te at 1.96 Å, 1 Cu at 2.02 Å (Te–O–Cu 98°), 3 Na (1 at 2.31, 1 at 2.33 and 1 at 2.37 Å) and 1 Li at 2.37 Å", "O2": "1 Te at 1.91 Å, 1 Li at 2.13 Å, 3 Na (1 at 2.27, 1 at 2.29 and 1 at 2.35 Å) and 1 Cu at 2.41 Å", "O3": "1 Te at 1.97 Å, 1 Cu at 2.02 Å, 1 Li at 2.08 Å and 3 Na (1 at 2.36, 1 at 2.43 and 1 at 2.71 Å)"}, "shortest_distances_of_other_pairs_Å": {"Na–Na": 2.86, "Li–Cu": 2.95, "Na–Cu": 3.15, "Na–Li": 3.15}, "lowest_mixture_of_other_formulas": [{"formula": "Na4CuTeO6", "space_group": "C2/c", "share_of_atoms": 0.75, "formation_energy_eV_per_atom": -1.562, "structure_is_from": "OQMD"}, {"formula": "Li4TeO5", "space_group": "P-1", "share_of_atoms": 0.208, "formation_energy_eV_per_atom": -1.907, "structure_is_from": "the Materials Project"}, {"formula": "CuO", "space_group": "C2/c", "share_of_atoms": 0.042, "formation_energy_eV_per_atom": -0.771, "structure_is_from": "the Materials Project"}], "energy_above_that_mixture_meV_per_atom": 16}, "structure": {"cell": {"a": 5.549, "b": 8.921, "c": 5.718, "beta": 111.96}, "sites": [["Na", "2a", 0, 0, 0], ["Na", "2a", 0, 0.3208, 0], ["Na", "2a", 0, 0.6708, 0], ["Li", "2b", 0, 0.1595, 0.5], ["Cu", "2b", 0, 0.8283, 0.5], ["Te", "2b", 0, 0.4907, 0.5], ["O", "4c", 0.2031, 0.6551, 0.7095], ["O", "4c", 0.2097, 0.3425, 0.7253], ["O", "4c", 0.2413, 0.4896, 0.3191]], "relaxed_in": "r²SCAN", "before_relaxation": {"source": "a calculated one from the Open Quantum Materials Database", "space_group": "C2", "cell": {"a": 5.406, "b": 9.022, "c": 5.614, "beta": 110}, "sites": [["Na", "2a", 0, 0, 0], ["Na", "2a", 0, 0.3188, 0], ["Na", "2a", 0, 0.674, 0], ["Li", "2b", 0, 0.1615, 0.5], ["Cu", "2b", 0, 0.8289, 0.5], ["Te", "2b", 0, 0.492, 0.5], ["O", "4c", 0.2104, 0.6553, 0.7071], ["O", "4c", 0.2146, 0.3434, 0.7222], ["O", "4c", 0.2444, 0.4916, 0.3057]]}}, "notes_on_the_results": {"notes": ["Another state ties with parallel spins, which are shown by convention.", "The lowest orders that were compared lie within 1 meV per magnetic atom of each other, so in this method the crystal would order only below about 10 K, if at all, unless other pairs of spins couple more strongly.", "Through its 6 O, each Na shares edges with 6 Na, 2 Li, 2 Cu and 2 Te, and corners with 2 Li, 2 Cu and 2 Te. Through its 6 O, Li shares edges with 6 Na, 3 Cu and 3 Te, and corners with 6 Na. Through its 6 O, Cu shares edges with 6 Na, 3 Li and 3 Te, and corners with 6 Na. Through its 6 O, Te shares edges with 6 Na, 3 Li and 3 Cu, and corners with 6 Na.", "The formation energy is relative to bcc Na, bcc Li, fcc Cu, trigonal Te and O₂ molecules.", "The magnetic order is undecided, since the lowest states are too close to rank with confidence.", "The gap depends on the order: in r²SCAN and on the same k-points, another state, with opposed spins and no net moment, has a gap that is 0.06 eV wider.", "The band gap is indirect, from the zone-boundary point k = (0, 0, 0.5) to the zone-boundary point k = (0, 1, 0.5). Both edges of the gap belong to the minority spin. The least direct gap within one spin lies at a point near k = (0, 0.67, 0.5). Here k is in the reciprocal axes of the conventional cell.", "Without a U, the gap in r²SCAN of a compound with moments on an open d shell can be several times too narrow."]}, "run_times": {"relaxation_and_ground_state": ["The learned potential PET-MAD, first guess at the structure, which DFT may not use (12 atoms): 12 s on 4 vCPUs (Intel Xeon).", "r²SCAN single point, 7 runs: from 11 s (12 atoms, 60 k-points, light settings) to 26 s (12 atoms, 84 k-points, spin-polarised) on 4 vCPUs (Intel Xeon), summing to 2.3 min.", "r²SCAN single point, 4 runs (spin-polarised): from 9 s (24 atoms, 32 k-points, light settings) to 50 s (24 atoms, 147 k-points) on 16 vCPUs (Intel Xeon), summing to 89 s.", "r²SCAN relaxation (12 atoms, 84 k-points, spin-polarised, 6 steps): 16 s on 16 vCPUs (Intel Xeon).", "r²SCAN single point with band energies, 3 runs (12 atoms, 294 k-points, spin-polarised): from 22 s (bands at 47 k-points) to 28 s (bands at 17 k-points) on 16 vCPUs (Intel Xeon), summing to 76 s.", "r²SCAN single point with band energies (12 atoms, 60 k-points, bands at 18 k-points, spin-polarised): 25 s on 4 vCPUs (Intel Xeon).", "r²SCAN+SOC single point with band energies (12 atoms, 60 k-points, bands at 18 k-points): 17 s on 16 vCPUs (Intel Xeon).", "Together these used 65 vCPU-minutes."]}}